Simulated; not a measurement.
{"formula": "Sn3N4", "space_group": "Fd-3m", "property": "the gap and the moments in HISS, a hybrid with two range separations", "method": {"name": "a middle-range hybrid, starting from the crystal as relaxed in r²SCAN", "program": "dft", "run_in": "HISS", "in_general": "HISS has exact exchange only at middle range (Lucero et al., 2012). Spin–orbit coupling and zero-point motion are left out. Allowing for those, in our tests it usually beat HSE06 in main-group semiconductors above 1.5 eV (tetrahedral ones mostly within 0.3), copper and silver halides, and wide-gap ionic crystals, though there it stays too narrow. Narrower gaps were too wide, and transition-metal oxides' by up to 3 eV. The DFT code gives the levels and the moments, and our own scripts find the band edges among them.", "caveats": ["The authors of HISS fitted its three parameters partly to the band gaps of a small set of solids, and this crystal may have been among them."]}, "notes": ["The DFT code calculated the crystal as relaxed in r²SCAN, with no atom moved, in HISS, which has exact exchange only at middle range, on PBE: at most 36%, where two electrons are 0.8 Å apart, and none where they meet or are far apart."], "structure": {"origin_choice": 2, "cell": {"a": 9.037}, "sites": [["Sn", "8a", 0.125, 0.125, 0.125], ["Sn", "16d", 0.5, 0.5, 0.5], ["N", "32e", 0.259, 0.259, 0.259]], "relaxed_in": "r²SCAN", "starting_structure": "a calculated one from the Materials Project"}, "values": {"band_gap_by_HISS_in_eV": 2.43, "excess_of_the_least_direct_gap_over_the_band_gap_by_HISS_in_eV": 0.02}, "notes_on_the_results": {"notes": ["Band gap (HISS): 2.43 eV, indirect, from a point near k = (0.62, 0.62, 0) to Γ. The least direct gap is 2.45 eV, at Γ. r²SCAN's own gap is 0.92 eV, and direct. Here k is in the reciprocal axes of the conventional cell."]}, "run_times": {"this_calculation": ["HISS single point with band energies (14 atoms, 5×5×5 k-mesh, bands at 4 k-points): 66 s on 16 vCPUs (AMD EPYC)."]}}